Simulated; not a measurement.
{"formula": "V6RhPd", "space_group": "Pm-3", "property": "electron–phonon coupling and superconductivity", "method": {"name": "An attempt at harmonic phonons and their coupling to the electrons by linear response in r²SCAN, without spin–orbit coupling, and then at the isotropic Eliashberg equations, with an assumed μ* of 0.13, the conventional value (arXiv:cond-mat/9604124), which we take at the phonons' root mean square energy", "program": "dft", "known_error": "In our tests on 39 superconductors it gave 0.3 to 5.5 times the measured transition temperature, and typically 1.3 times, on 20 its λ was typically 1.5 times the value inferred from experiment, and a few metals that hardly superconduct, or don't, got transitions of up to 12 K."}, "notes": ["Spin fluctuations are left out, and if they are strong here they would lower the transition, or remove it.", "In our test, V and two compounds of Ni got three to five times their measured transitions, and other crystals that are rich in V, Cr or Ni may too."], "caution": "Some of these results are doubtful; see the notes after them.", "values": {"electron_phonon_coupling_lambda": null, "superconducting_temperature_K": null}, "structure": {"cell": {"a": 4.765}, "sites": [["V", "6f", 0.2479, 0, 0.5], ["Rh", "1a", 0, 0, 0], ["Pd", "1b", 0.5, 0.5, 0.5]], "relaxed_in": "r²SCAN", "starting_structure": "a calculated one from the Open Quantum Materials Database"}, "ground_state": {"method": "r²SCAN", "program": "dft", "energy_above_hull_meV_per_atom": 13, "magnetic_order": "antiferromagnetic", "kind_of_order_is_decided_in_this_method": false}, "notes_on_the_results": {"notes": ["No value is given. The ground state has moments, which a run in PBEsol didn't keep, and this calculation is of the crystal without them.", "The run's numbers follow all the same. They may be far off.", "The DFT code relaxed the crystal again in r²SCAN, where its volume is 0.2% smaller. Linear response gave its harmonic phonons and their coupling to the electrons, on a mesh that stands for a supercell 14 Å wide. The electrons' smearing of 0.4 eV, with which the phonons were calculated, can hide a weak charge-density wave. For the sums over the Fermi surface, the phonons and their coupling were interpolated onto a much denser mesh.", "Coupling: λ = 0.73, with 1.17 states per eV per atom at r²SCAN's Fermi level. The density of states is averaged over much less than 0.1 eV, and a mean over that range differs from it. The phonons that couple have a logarithmic mean of 24.0 meV and a root mean square of 25.7 meV, so λ⟨ω²⟩ = 481 meV². That product goes inversely as the mass of the atoms that move, so it weighs light atoms most, and compares the strength of scattering only between crystals of like masses. The highest phonon is 39.4 meV.", "Phonons under 25.0 meV give half of λ. By wavevector, the 46% of the zone that couples most strongly gives half. The three lowest of the 24 branches give 10%. By the atoms that move, V gives 0.55, Rh gives 0.09 and Pd gives 0.09.", "Transition: the isotropic Eliashberg equations give 7.9 K with an assumed repulsion of μ* = 0.13 at the phonons' root mean square energy, 10.4 K with 0.10 and 5.7 K with 0.16. McMillan's formula gives 8.2 K, and Allen and Dynes's 8.5 K.", "The anisotropic equations, which let the gap vary over the Fermi surface as it can in a clean crystal, and follow the density of states away from the Fermi level, give 8.6 K. At a quarter of that temperature, the middle 90% of the states at the Fermi level have gaps of 1.21 to 1.46 meV, a spread of 19% of their mean.", "The coupling makes the electrons 1 + λ = 1.73 times as heavy, and with that their heat capacity over the temperature is γ = 38.09 mJ/(mol K²) per formula unit. The bands alone give a plasma energy of E = 3.1 eV and a Fermi speed of v = 0.20 × 10⁶ m/s, in the mean over directions. Without defects, the London penetration depth is then ħc√(1 + λ)/E = 85 nm. Mitrović's fit gives a superconducting gap of Δ = 1.23 meV for the isotropic transition, and so a coherence length of ħv/(πΔ(1 + λ)) = 20 nm.", "With an eighth of the points on the mesh for the Fermi surface, λ comes out within 1%, and the transition within 0.1 K. The full mesh's density of states is within 3% of the converged one. The phonons' own mesh wasn't refined. The phonons were calculated directly at none of the wavevectors that would double the primitive cell, so an instability there could be missed.", "The remaining notes are on the crystal's structure and ground state.", "The magnetic order is undecided, since the lowest states are too close to rank with confidence. DFT often gives a metal weak moments that the real one lacks, so this one's may not be real."]}, "run_times": {"this_property": ["r²SCAN single point, 2 runs (8 atoms): 11 s (5×5×5 k-mesh) and 13 s (864 k-points) on 4 vCPUs (Intel Xeon).", "r²SCAN relaxation (8 atoms, 432 k-points, 4 steps): 27 s on 4 vCPUs (Intel Xeon).", "r²SCAN DFPT electron–phonon coupling with its ground state, Boltzmann resistivity and Eliashberg equations (8 atoms, 6×6×6 k-mesh, 3×3×3 q-mesh, 18×18×18 fine k- and q-mesh): 6.9 min on 60 vCPUs (Intel Xeon).", "Together these used 7.0 vCPU-hours."]}}